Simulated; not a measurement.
{"material": "amorphous SiO₂/largely crystalline HfO₂ with an oxide layer of 75% Ti and 25% Ge", "family": "dipole layers between amorphous silica and largely crystalline hafnia", "design": {"dopant": "Ti", "codopant": "Ge", "share": 25}, "added_cations_1e14_per_cm2": {"Ge": 1.81, "Ti": 5.44}, "method": "Learned potentials made this structure. NEP89 quenched the two films, and PET-MAD relaxed them, and then, with every mass set to 25 u, melted the middle of the stack at 5000 K, held it at 3200 K for 4.5 ps, cooled it to 1400 K in 9 ps and then to 100 K, and relaxed it. r²SCAN at 500 eV (PAW, Γ point, dipole correction) then relaxed it for up to 12 steps, towards 0.12 eV/Å. Atoms tagged 0 stayed where the potentials put them, and those tagged 2 moved as one body. The undoped stacks' and crystalline oxides' values were calculated beforehand in the DFT code, with the same PAW files. A threshold shift is the vacuum step of a blank, which is the same stack with a layer of HfO₂, less this stack's.", "check_against_measurements": "This method missed its check: for six elements, differences between mean shifts were 0.32 V off, where 0.25 was allowed and predicting no change gives 0.44. That supports a large change's direction, and not its size. The other quantities are unchecked. No measured shift was compared for Ge. Measured with Ti alone, in other stacks: about +0.25 V for 1 nm of its oxide (Maeng et al., Applied Physics Letters 96, 082905, 2010).", "limits": "There is no silicon channel, gate metal or fixed charge, and the layer was put at the interface by hand. The potentials have no explicit long-range electrostatics. PET-MAD's energies favour large dipoles more than r²SCAN's do, so it probably exaggerates differences between layers. The slab's free faces can set its gap. The melt's height is fixed by an assumed volume for each oxide, which the added thickness mostly repeats.", "note": "This is one small glass. Its step scatters from glass to glass by 0.6 to 1.2 V, depending on the layer, so only the mean of many is a prediction. A state's shares are as the DFT code divides it among the atoms, and another division would give other shares.", "zero_of_the_shifts": "The blank only adds HfO₂ to HfO₂, which should shift nothing, yet its vacuum step lies 0.26 ± 0.05 V from that of the stack with no layer, for an unknown cause. So the zero of these shifts is unsure by about that much, and those from the blank were mostly more negative than the measured ones. This layer's mean shift is negative from the blank and positive from the stack with no layer, so the calculation doesn't show which way it moves a threshold.", "threshold_shift_of_all_cells_V": {"mean": -0.078, "standard_error": 0.054, "cells": 124, "mean_from_the_stack_with_no_layer": 0.187}, "r2SCAN": {"vacuum_step_hafnia_less_silica_eV": 0.182, "slab_gap_eV": 1.67, "highest_filled_state_shares": {"O": 0.96, "Si": 0.0, "Hf": 0.04, "Ti": 0.0, "Ge": 0.0}, "lowest_empty_state_shares": {"O": 0.17, "Si": 0.01, "Hf": 0.0, "Ti": 0.82, "Ge": 0.0}, "threshold_shift_V": -1.877, "largest_force_left_eV_per_angstrom": 1.316, "dopants": {"Ge": {"effective_coordination_number": 3.91, "oxygen_bond_angstrom": 1.754, "share_of_its_oxygens_on_Si": 0.12, "share_of_its_oxygens_on_Hf": 0.38}, "Ti": {"effective_coordination_number": 4.04, "oxygen_bond_angstrom": 1.873, "share_of_its_oxygens_on_Si": 0.38, "share_of_its_oxygens_on_Hf": 0.46}}, "Si_O_Si_bridges": 43, "oxygens_on_one_Si": 10, "O_O_bonds": 0}, "structure_from_the_learned_potentials": {"cell_angstrom": [10.5, 10.5, 29.0], "elements": "O O O O O Si Si O O O O O O O Si O O Si O O O Si Si Si Si O O Si O O O Si O Si O O O O O O O Si O O O Si O Si O O Si Si O O Si O Si O O Si Si O O O Si O Si O O Si O Si O O O O Hf Hf O Hf Hf O O O O O O O O Hf O O Hf Hf O Hf O Hf Hf O O O Hf O Hf Hf O Hf O Hf O O O O Hf O Hf Hf O Hf O Hf O Hf O O O O O O O O O O O O O O O Hf Hf Hf O O O O Ti O O Ti Ti O O O O Ti O O O O O Ti Ge Ge Ti O O O", "tags": "000100001100000111100001011101001111100100100110101111101101001110011110211212212211111222212122211111211222112122121222111211122212112221212112111111111111111111111111", "positions_angstrom": [[8.595, 2.858, 5.228], [7.49, 2.323, 7.539], [4.572, 2.184, 7.823], [2.948, 6.025, 12.606], [8.938, 7.068, 8.48], [7.246, 3.088, 6.13], [4.482, 1.883, 6.234], [7.182, 4.684, 6.412], [8.788, 5.883, 10.452], [5.658, 1.225, 13.797], [0.291, 10.341, 7.893], [3.583, 8.041, 5.777], [9.866, 8.601, 6.187], [5.073, 6.066, 6.341], [10.054, 2.414, 5.831], [6.774, 4.666, 11.035], [0.511, 5.326, 11.811], [4.735, 1.685, 9.314], [4.989, 0.099, 9.292], [5.875, 2.416, 5.55], [7.478, 7.368, 6.378], [3.532, 6.531, 6.381], [8.811, 2.454, 8.461], [3.754, 7.01, 13.611], [6.568, 6.095, 6.915], [8.444, 3.424, 9.745], [3.475, 1.926, 10.305], [0.813, 2.36, 12.452], [2.935, 6.519, 7.901], [2.801, 4.92, 10.299], [10.207, 0.818, 5.493], [3.209, 9.513, 6.364], [1.113, 1.551, 13.858], [10.224, 8.795, 11.631], [2.503, 9.967, 10.213], [1.085, 1.432, 11.174], [8.95, 1.127, 9.292], [2.65, 5.409, 5.567], [6.499, 6.269, 8.536], [5.928, 2.573, 9.83], [4.184, 0.282, 5.989], [2.167, 3.931, 6.108], [0.717, 5.734, 8.99], [8.343, 9.506, 8.006], [10.048, 2.59, 7.441], [7.104, 6.04, 10.107], [7.987, 0.048, 13.862], [9.527, 10.202, 8.903], [7.304, 1.957, 11.897], [0.786, 3.398, 5.405], [2.099, 4.961, 11.796], [2.568, 0.815, 11.06], [9.778, 9.715, 10.387], [4.533, 8.346, 10.284], [10.054, 6.621, 9.619], [2.064, 4.099, 7.742], [3.815, 9.481, 9.405], [2.637, 8.117, 14.16], [1.741, 9.798, 5.769], [7.128, 3.057, 10.717], [8.673, 8.107, 7.211], [3.147, 9.31, 7.967], [0.304, 7.586, 10.662], [4.877, 7.863, 12.832], [5.63, 8.422, 11.515], [3.262, 2.797, 5.703], [2.335, 5.307, 8.813], [6.701, 7.318, 10.979], [6.275, 9.879, 11.878], [6.824, 0.63, 12.858], [0.8, 9.483, 12.66], [0.245, 10.005, 6.303], [3.911, 2.786, 23.705], [5.562, 3.634, 19.436], [3.653, 3.298, 15.111], [1.469, 2.785, 23.765], [8.792, 1.158, 19.638], [2.618, 4.535, 23.34], [9.119, 8.034, 21.751], [7.806, 6.963, 17.133], [0.03, 6.284, 22.241], [9.159, 9.79, 23.701], [5.026, 6.397, 20.057], [2.546, 6.264, 19.575], [6.967, 0.744, 19.369], [3.608, 4.758, 17.54], [0.423, 4.471, 18.293], [9.159, 2.789, 23.704], [6.717, 2.787, 23.758], [2.618, 1.035, 23.339], [6.398, 1.037, 21.94], [7.137, 8.605, 17.91], [7.864, 4.536, 23.332], [3.854, 4.638, 19.586], [1.469, 9.783, 23.764], [0.032, 2.786, 22.235], [9.121, 1.043, 21.747], [4.956, 1.632, 15.608], [1.242, 2.542, 18.594], [8.932, 8.346, 12.468], [9.805, 7.585, 17.632], [6.697, 0.651, 16.389], [2.618, 8.034, 23.341], [1.47, 2.467, 16.58], [0.978, 6.515, 18.354], [5.28, 6.287, 22.231], [6.394, 4.537, 21.941], [7.865, 8.036, 23.333], [1.727, 8.519, 18.484], [6.81, 4.071, 18.009], [3.871, 1.037, 21.753], [2.727, 3.01, 19.634], [6.718, 6.287, 23.756], [3.911, 9.789, 23.71], [10.387, 9.559, 17.892], [3.87, 8.041, 21.754], [2.853, 10.009, 17.19], [7.868, 1.037, 23.33], [1.146, 1.036, 21.949], [0.034, 9.784, 22.234], [10.388, 6.278, 20.106], [9.385, 4.606, 19.662], [0.497, 4.26, 14.777], [5.28, 2.786, 22.232], [9.91, 9.952, 19.778], [9.854, 2.983, 12.266], [10.353, 2.651, 20.111], [1.144, 4.537, 21.954], [1.471, 6.284, 23.772], [3.914, 6.287, 23.708], [7.624, 7.594, 15.168], [6.719, 9.788, 23.759], [10.281, 7.447, 14.51], [1.32, 9.346, 15.922], [9.116, 4.543, 21.748], [3.867, 4.541, 21.751], [9.159, 6.286, 23.712], [1.485, 0.517, 18.239], [1.146, 8.031, 21.952], [5.88, 10.057, 18.302], [5.28, 9.788, 22.235], [3.808, 7.907, 19.647], [8.289, 3.043, 18.805], [6.396, 8.038, 21.942], [5.843, 3.333, 16.334], [2.047, 3.478, 12.501], [8.423, 0.811, 15.88], [6.029, 5.798, 17.002], [7.882, 5.645, 18.845], [1.826, 3.024, 15.026], [9.34, 4.705, 12.034], [3.248, 0.333, 15.214], [8.551, 4.984, 16.46], [4.239, 8.672, 17.766], [9.313, 9.678, 15.845], [2.103, 10.222, 13.845], [4.318, 6.134, 14.8], [8.828, 2.474, 15.231], [4.993, 9.541, 20.064], [1.728, 6.465, 16.43], [9.337, 0.875, 17.625], [4.634, 4.884, 16.133], [1.256, 7.659, 15.326], [9.262, 4.175, 15.143], [8.784, 8.597, 14.342], [4.38, 0.825, 17.448], [8.647, 4.954, 13.613], [3.139, 0.379, 12.528]]}, "structure_after_r2SCAN": {"cell_angstrom": [10.5, 10.5, 29.0], "elements": "O O O O O Si Si O O O O O O O Si O O Si O O O Si Si Si Si O O Si O O O Si O Si O O O O O O O Si O O O Si O Si O O Si Si O O Si O Si O O Si Si O O O Si O Si O O Si O Si O O O O Hf Hf O Hf Hf O O O O O O O O Hf O O Hf Hf O Hf O Hf Hf O O O Hf O Hf Hf O Hf O Hf O O O O Hf O Hf Hf O Hf O Hf O Hf O O O O O O O O O O O O O O O Hf Hf Hf O O O O Ti O O Ti Ti O O O O Ti O O O O O Ti Ge Ge Ti O O O", "tags": "000100001100000111100001011101001111100100100110101111101101001110011110211212212211111222212122211111211222112122121222111211122212112221212112111111111111111111111111", "positions_angstrom": [[8.595, 2.858, 5.228], [7.49, 2.323, 7.539], [4.572, 2.184, 7.823], [3.931, 5.723, 12.425], [8.938, 7.068, 8.48], [7.246, 3.088, 6.13], [4.482, 1.883, 6.234], [7.182, 4.684, 6.412], [8.898, 5.983, 10.584], [5.72, 1.352, 13.674], [0.291, 10.341, 7.893], [3.583, 8.041, 5.777], [9.866, 8.601, 6.187], [5.073, 6.066, 6.341], [10.054, 2.414, 5.831], [6.727, 4.768, 10.91], [1.252, 5.993, 12.235], [4.824, 1.75, 9.329], [4.99, 0.154, 9.271], [5.875, 2.416, 5.55], [7.478, 7.368, 6.378], [3.532, 6.531, 6.381], [8.811, 2.454, 8.461], [4.087, 7.0, 13.427], [6.568, 6.095, 6.915], [8.477, 3.518, 9.634], [3.56, 2.073, 10.293], [0.767, 2.844, 12.176], [2.935, 6.519, 7.901], [2.933, 4.978, 10.232], [10.207, 0.818, 5.493], [3.209, 9.513, 6.364], [0.794, 1.908, 13.574], [10.27, 8.782, 11.55], [2.443, 10.2, 10.131], [1.044, 1.791, 10.978], [8.96, 1.133, 9.289], [2.65, 5.409, 5.567], [6.499, 6.269, 8.536], [6.067, 2.534, 9.87], [4.184, 0.282, 5.989], [2.167, 3.931, 6.108], [0.718, 5.664, 9.048], [8.343, 9.506, 8.006], [10.048, 2.59, 7.441], [7.165, 6.126, 10.103], [8.105, 0.157, 13.719], [9.527, 10.202, 8.903], [7.492, 2.147, 11.91], [0.786, 3.398, 5.405], [2.557, 5.127, 11.823], [2.498, 1.063, 10.966], [9.653, 9.714, 10.407], [4.468, 8.502, 10.374], [10.073, 6.622, 9.591], [2.064, 4.099, 7.742], [3.773, 9.599, 9.419], [2.652, 7.75, 13.594], [1.741, 9.798, 5.769], [7.243, 3.208, 10.695], [8.673, 8.107, 7.211], [3.147, 9.31, 7.967], [0.402, 7.681, 10.488], [5.162, 8.057, 12.84], [5.735, 8.602, 11.438], [3.262, 2.797, 5.703], [2.335, 5.307, 8.813], [6.773, 7.502, 10.822], [6.402, 10.068, 11.731], [6.932, 0.793, 12.752], [0.656, 9.643, 12.62], [0.245, 10.005, 6.303], [3.692, 3.08, 23.544], [5.227, 3.735, 19.652], [3.716, 3.62, 14.952], [1.25, 3.079, 23.604], [8.556, 1.44, 19.524], [2.4, 4.828, 23.179], [8.9, 8.328, 21.59], [7.788, 7.106, 17.056], [-0.189, 6.578, 22.08], [8.94, 10.083, 23.54], [4.823, 6.606, 19.867], [2.338, 6.513, 19.394], [6.774, 0.94, 19.18], [3.817, 4.981, 17.531], [0.325, 4.691, 18.164], [8.94, 3.082, 23.542], [6.498, 3.08, 23.597], [2.399, 1.328, 23.178], [6.18, 1.331, 21.779], [7.137, 8.827, 17.744], [7.646, 4.83, 23.171], [3.518, 4.828, 19.528], [1.25, 10.076, 23.603], [-0.187, 3.08, 22.074], [8.902, 1.336, 21.586], [4.963, 1.888, 15.45], [0.973, 2.72, 18.373], [9.135, 8.007, 12.404], [9.722, 7.848, 17.523], [6.721, 0.817, 16.175], [2.399, 8.327, 23.18], [1.331, 2.91, 16.384], [0.833, 6.719, 18.103], [5.061, 6.58, 22.07], [6.175, 4.831, 21.78], [7.646, 8.329, 23.172], [1.594, 8.78, 18.206], [6.412, 4.323, 18.219], [3.652, 1.331, 21.592], [2.486, 3.15, 19.365], [6.499, 6.581, 23.596], [3.692, 10.083, 23.55], [10.251, 9.792, 17.882], [3.651, 8.334, 21.593], [2.751, 10.177, 16.905], [7.649, 1.331, 23.17], [0.928, 1.329, 21.788], [-0.185, 10.078, 22.073], [10.223, 6.534, 19.901], [9.247, 4.865, 19.511], [0.533, 4.461, 14.441], [5.062, 3.08, 22.071], [9.804, 10.265, 19.718], [10.114, 3.9, 11.857], [10.135, 2.913, 19.934], [0.926, 4.831, 21.793], [1.252, 6.578, 23.61], [3.695, 6.58, 23.546], [7.755, 7.882, 15.103], [6.5, 10.081, 23.598], [10.36, 7.412, 14.432], [1.714, 9.394, 15.288], [8.897, 4.836, 21.587], [3.648, 4.834, 21.59], [8.94, 6.579, 23.551], [1.346, 0.733, 17.807], [0.928, 8.324, 21.791], [5.777, 10.177, 18.119], [5.061, 10.081, 22.074], [3.651, 8.132, 19.477], [7.994, 3.308, 18.732], [6.177, 8.331, 21.781], [5.824, 3.454, 16.385], [2.216, 3.63, 12.422], [8.445, 1.02, 15.755], [6.15, 5.906, 16.802], [7.673, 5.868, 18.801], [1.902, 3.185, 14.817], [9.886, 5.686, 12.471], [2.886, 1.102, 15.046], [8.914, 5.406, 16.398], [4.12, 8.844, 17.573], [9.566, 9.958, 15.698], [1.766, 10.734, 13.756], [4.52, 6.452, 14.854], [8.843, 2.73, 15.223], [4.834, 9.756, 19.866], [1.813, 6.635, 16.284], [9.227, 1.138, 17.555], [4.686, 5.06, 16.009], [1.495, 7.622, 14.923], [9.362, 4.405, 15.105], [8.975, 8.752, 14.289], [4.353, 0.9, 17.139], [8.602, 5.122, 13.625], [2.949, 0.614, 12.47]]}, "run_times": ["melt and quench of 2 cells with the learned potential PET-MAD, 64 runs (168 atoms): 2,078 to 5,121 s each on 4 vCPUs (AMD EPYC, Intel Xeon).", "r²SCAN relaxation, 128 runs (168 atoms): 101 to 669 s each on 16 vCPUs (AMD EPYC, Intel Xeon).", "HSE06 single point, 4 runs (168 atoms): 376 to 597 s each on 16 vCPUs (AMD EPYC)."]}